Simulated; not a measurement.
{"formula": "CaPd2Pt3", "space_group": "P6/mmm", "property": "Bader charges", "method": {"name": "r²SCAN, with Bader's analysis of the density", "program": "our DFT code", "known_error": "In our tests on over 100 crystals, our DFT code's and VASP's mean charges of an element differed by 0.01 e in the median, and by about 0.3 e at most, in perchlorates, where our DFT code's match a calculation with all the electrons."}, "notes": ["A Bader charge is not an oxidation state: in a salt it's usually smaller, and in an alloy it also counts how the atoms share the space.", "Our own script averages the atoms' charges, and gives any maximum of the density on a bond between two like atoms of a non-metal or metalloid to those atoms.", "Electrons between the atoms, as in an electride, count as an atom's unless the density has a maximum there.", "The values leave out spin–orbit coupling."], "structure": {"cell": {"a": 5.313, "c": 4.416}, "sites": [["Ca", "1a", 0, 0, 0], ["Pd", "2c", "1/3", "2/3", 0], ["Pt", "3g", 0.5, 0, 0.5]], "relaxed_in": "r²SCAN", "starting_structure": "a calculated one from the Alexandria database"}, "values": {"mean_charges_e": {"Ca": 1.5, "Pd": -0.16, "Pt": -0.39}, "mean_basin_volumes_Å3": {"Ca": 13.4, "Pd": 17.0, "Pt": 20.2}}, "ground_state": {"method": "r²SCAN", "program": "our DFT code", "energy_above_hull_meV_per_atom": 11, "magnetic_order": "none"}, "run_times": {"this_property": ["Our DFT code, r²SCAN single point with Bader charges (6 atoms, 1,100 k-points): 18 s on 4 vCPUs (AMD EPYC)."]}}